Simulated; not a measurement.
{"material": "K₀.₅Na₀.₅TaO₃/LaAl₀.₇₅Sc₀.₂₅O₃ on SrTiO₃(001)", "family": "junctions of perovskite oxides", "design": {"substrate": "SrTiO3", "face": "001", "first": "K0.5Na0.5TaO3", "second": "LaAl0.75Sc0.25O3"}, "junction": "K₀.₅Na₀.₅TaO₃/LaAl₀.₇₅Sc₀.₂₅O₃ on SrTiO₃(001)", "structure": "perovskite", "substrate": "SrTiO₃", "face": "(001)", "method": {"program": "dft", "version": "0.2.0 for most permittivities and relaxations of superlattices", "settings": "PAW at 520 eV. Each layer is relaxed in r²SCAN as a strained bulk crystal. Its band edges are those of a dielectric-dependent hybrid, which is PBE0 with its share of exact exchange set once to the inverse of the layer's electronic permittivity in r²SCAN. r²SCAN adds the shifts from a finer k-mesh and from spin–orbit coupling. The potentials at the atoms of an r²SCAN superlattice line up the two layers, whose middles are held while the interfaces relax, and the barriers are the mean of its two interfaces'."}, "check_against_measurements": {"summary": "The barrier for holes was compared with five measured junctions (Schafranek et al., 2011; Treske et al., 2015; Baniecki et al., 2017; Kim et al., 2019; Hoffmann et al., 2026), which are too few for a verdict. Two of the five are photoemission values that their authors think 0.3 and 0.4 eV too small, and two more junctions were left out since laboratories disagree. Its mean error was 0.58 eV in a value, more than the measured values' mean size of 0.34 eV, and 0.43 eV in a change between two junctions, which beats predicting no change (0.73 eV) only through one of the five. Two barriers calculated as 1.1 eV were measured as 0.16 and 0.30 eV, and one calculated as −0.54 eV as 0.15 eV. HSE06, which hadn't been chosen beforehand, did better on the same five, with 0.37 eV in a value and 0.16 eV in a change. The barrier for electrons did worse than predicting no change, with a mean error of 1.2 eV on six junctions, whose values were derived from valence offsets and gaps, or from tunnelling fits that their authors call underestimates (Kim et al., 2017 and 2019; Cho et al., 2021). Alloys and the gaps are unchecked.", "properties": {"barrier for holes": {"bar": "missed, with too few cases, an error in a change of 0.43 eV, against a bar of 0.35 and 0.73 for predicting no change, and an error in a value of 0.58 eV, against a bar of 0.17", "least_change_taken_as_resolved": "0.75 eV"}}, "failed": {"barrier for electrons": "an error in a change of 0.83 eV, against a bar of 0.13 and 0.27 for predicting no change"}}, "warnings": "An alloy is one small ordered cell, the interfaces are undoped, and the atoms don't vibrate. Whether a layer could be grown, or would relax its strain, separate or take another structure, is untested. Each bulk layer keeps a centre of inversion, so a ferroelectric is calculated unpolarised. The superlattice's free planes can polarise. In five junctions with a titanate, barring their moves in the plane changed the r²SCAN line-up by up to 0.05 eV. Relaxed in the DFT code's r²SCAN, eleven alloys' lattice constants lay from 0.1% below to 0.8% above the interpolated ones, so an alloy's strains can be out by that much. Two B cations in equal amounts are in rock-salt order, whose gap may be far from a random alloy's. The layers share an AO plane at one interface and a BO₂ plane at the other, and the barriers are the mean of the two. Those planes leave no charge even where the cations' valences differ, so any electron gas is left out.", "definitions": "The barrier for electrons is the second layer's conduction edge less the first's, and that for holes is the first's valence edge less the second's. Of the four methods, the last is the result, and the only one that the check against measurements speaks of. The substrate only sets the lattice in the plane. Strain is positive under tension, against a lattice that in an alloy is interpolated linearly between calculated ones.", "barriers_from_the_first_layer_into_the_second_eV": {"r²SCAN": {"electrons": 2.1, "holes": -0.322}, "HSE06": {"electrons": 2.112, "holes": -0.267}, "dielectric-dependent hybrid": {"electrons": 2.149, "holes": -0.186}, "that hybrid with spin–orbit coupling": {"electrons": 2.3, "holes": -0.194}}, "calculated_alignment": "staggered (type II)", "layers": [{"material": "K₀.₅Na₀.₅TaO₃", "is_an_ordered_model_of_an_alloy": true, "strains_along_the_cell_vectors_in_the_plane_percent": [-0.77, -0.77], "principal_strains_in_the_plane_percent": [-0.77, -0.77], "strain_along_the_growth_percent": 1.34, "mean_bonds_A": {"Ta–O": 1.974}, "mean_B_O_B_angles_degrees": {"in the plane": 168.3, "across the plane": 180.0}, "electronic_permittivity_r2scan": 4.78, "share_of_exact_exchange": 0.209, "orbitals_of_the_edges_r2scan": {"valence": {"O 2p": 0.999}, "conduction": {"O 2p": 0.012, "Ta 5d": 0.988}}, "gap_eV": {"r²SCAN": 2.805, "HSE06": 3.76, "dielectric-dependent hybrid": 4.149, "that hybrid with spin–orbit coupling": 4.009}, "structure_before_relaxing_A": {"symbols": ["O", "O", "O", "O", "O", "O", "O", "O", "O", "O", "O", "O", "Ta", "Ta", "Ta", "Ta", "K", "Na", "K", "Na"], "cell": [[5.524, 0.0, 0.0], [0.0, 5.524, 0.0], [0.0, 0.0, 7.909714]], "positions": [[1.2429, 1.5191, -0.197741], [4.0049, 1.2429, 0.197741], [1.5191, 4.2811, -0.197741], [4.2811, 4.0049, 0.197741], [0.276203, 0.0, 1.977429], [2.485797, 2.762, 1.977429], [1.5191, 1.2429, 4.152598], [4.2811, 1.5191, 3.757116], [1.2429, 4.0049, 4.152598], [4.0049, 4.2811, 3.757116], [-0.276203, 0.0, 5.932286], [3.038203, 2.762, 5.932286], [0.0, 0.0, 0.0], [2.762, 2.762, 0.0], [0.0, 0.0, 3.954857], [2.762, 2.762, 3.954857], [2.762, 0.0, 1.977429], [0.0, 2.762, 1.977429], [2.762, 0.0, 5.932286], [0.0, 2.762, 5.932286]]}, "structure_after_relaxing_A": {"symbols": ["O", "O", "O", "O", "O", "O", "O", "O", "O", "O", "O", "O", "Ta", "Ta", "Ta", "Ta", "K", "Na", "K", "Na"], "cell": [[5.524, 0.0, 0.0], [0.0, 5.524, 0.0], [0.0, -4e-05, 7.978553]], "positions": [[1.226007, 1.535953, 7.9787], [4.015701, 1.253702, -0.0001], [1.508299, 4.270257, 7.978653], [4.297993, 3.988006, -0.000147], [-0.000165, -1e-05, 1.994638], [2.762197, 2.76199, 1.994638], [1.508299, 1.253682, 3.989176], [4.297993, 1.535973, 3.989424], [1.226007, 3.987986, 3.989129], [4.015701, 4.270278, 3.989376], [5.524165, -3e-05, 5.983914], [2.761803, 2.76197, 5.983914], [0.0, 0.0, -0.0], [2.762, 2.762, -0.0], [0.0, -2e-05, 3.989276], [2.762, 2.76198, 3.989276], [2.761964, -1e-05, 1.994638], [-5e-05, 2.76199, 1.994638], [2.762036, -3e-05, 5.983914], [5e-05, 2.76197, 5.983914]]}}, {"material": "LaAl₀.₇₅Sc₀.₂₅O₃", "is_an_ordered_model_of_an_alloy": true, "strains_along_the_cell_vectors_in_the_plane_percent": [1.26, 1.26], "principal_strains_in_the_plane_percent": [1.26, 1.26], "strain_along_the_growth_percent": -0.69, "mean_bonds_A": {"Al–O": 1.93, "Sc–O": 2.064}, "mean_B_O_B_angles_degrees": {"in the plane": 162.9, "across the plane": 162.8}, "electronic_permittivity_r2scan": 4.47, "share_of_exact_exchange": 0.223, "orbitals_of_the_edges_r2scan": {"valence": {"O 2p": 0.933, "La 5p": 0.009, "La 5d": 0.043, "La 4f": 0.01}, "conduction": {"O 2s": 0.04, "O 2p": 0.048, "La 5d": 0.674, "La 4f": 0.231}}, "gap_eV": {"r²SCAN": 4.583, "HSE06": 5.605, "dielectric-dependent hybrid": 6.112, "that hybrid with spin–orbit coupling": 6.115}, "structure_before_relaxing_A": {"symbols": ["O", "O", "O", "O", "O", "O", "O", "O", "O", "O", "O", "O", "Al", "Al", "Al", "Sc", "La", "La", "La", "La"], "cell": [[5.524, 0.0, 0.0], [0.0, 5.524, 0.0], [0.0, 0.0, 7.657034]], "positions": [[1.2429, 1.5191, -0.191414], [4.0049, 1.2429, 0.191414], [1.5191, 4.2811, -0.191414], [4.2811, 4.0049, 0.191414], [0.276217, 0.0, 1.914259], [2.485783, 2.762, 1.914259], [1.2429, 1.5191, 4.019931], [4.0049, 1.2429, 3.637103], [1.5191, 4.2811, 4.019931], [4.2811, 4.0049, 3.637103], [-0.276217, 0.0, 5.742776], [3.038217, 2.762, 5.742776], [0.0, 0.0, 0.0], [2.762, 2.762, 0.0], [0.0, 0.0, 3.828517], [2.762, 2.762, 3.828517], [2.762, 0.0, 1.914259], [0.0, 2.762, 1.914259], [2.762, 0.0, 5.742776], [0.0, 2.762, 5.742776]]}, "structure_after_relaxing_A": {"symbols": ["O", "O", "O", "O", "O", "O", "O", "O", "O", "O", "O", "O", "Al", "Al", "Al", "Sc", "La", "La", "La", "La"], "cell": [[5.524, 0.0, 0.0], [0.0, 5.524, 0.0], [0.006828, 0.05521, 7.661596]], "positions": [[1.436899, 1.37551, 7.432902], [4.204449, 1.430508, 0.164171], [1.326379, 4.148702, 7.497425], [4.093929, 4.2037, 0.228694], [0.289424, 0.081759, 1.887525], [2.48357, 2.732942, 1.811436], [1.093432, 1.576587, 4.044787], [3.983291, 1.118242, 3.65869], [1.547537, 4.460969, 4.002906], [4.437396, 4.002623, 3.616809], [5.241404, -0.026548, 5.774071], [3.047258, 2.846269, 5.85016], [0.0, -0.0, 0.0], [2.762, 2.762, -0.0], [0.003414, 0.027605, 3.830798], [2.765414, 2.789605, 3.830798], [2.757638, -0.008678, 1.867897], [0.008068, 2.724718, 1.86314], [2.77319, 0.063889, 5.793699], [-0.00124, 2.854493, 5.798457]]}}], "superlattice": {"thicknesses_A": {"K₀.₅Na₀.₅TaO₃": 21.9, "LaAl₀.₇₅Sc₀.₂₅O₃": 24.9}, "atoms_held": [1, 3, 6, 8, 11, 14, 17, 20, 23, 26, 29, 31, 34, 36, 39, 42, 45, 48, 51, 53, 56, 59, 63, 66, 70, 73, 76, 79, 82, 85, 89, 92, 95, 98, 102, 105, 108, 111, 115, 118], "structure_before_relaxing_A": {"symbols": ["O", "O", "O", "O", "O", "O", "O", "O", "O", "O", "O", "O", "O", "O", "O", "O", "O", "O", "O", "O", "O", "O", "O", "O", "O", "O", "O", "O", "O", "O", "O", "O", "O", "Ta", "Ta", "Ta", "Ta", "Ta", "Ta", "Ta", "Ta", "Ta", "Ta", "Ta", "K", "K", "K", "Na", "Na", "Na", "K", "K", "Na", "Na", "Na", "O", "O", "O", "O", "O", "O", "O", "O", "O", "O", "O", "O", "O", "O", "O", "O", "O", "O", "O", "O", "O", "O", "O", "O", "O", "O", "O", "O", "O", "O", "O", "O", "O", "O", "O", "O", "O", "O", "O", "Al", "Al", "Al", "Al", "Al", "Al", "Al", "Al", "Al", "Al", "Sc", "Sc", "Sc", "La", "La", "La", "La", "La", "La", "La", "La", "La", "La", "La", "La", "La"], "cell": [[5.524, 0.0, 0.0], [0.0, 5.524, 0.0], [0.022191, 0.179322, 46.841208]], "positions": [[1.226007, 1.535993, 0.000147], [1.226007, 1.535953, 7.9787], [1.226007, 1.535913, 15.957253], [4.015701, 1.253662, 7.978453], [4.015701, 1.253622, 15.957006], [1.508299, 4.270297, 0.0001], [1.508299, 4.270257, 7.978653], [1.508299, 4.270217, 15.957206], [4.297993, 3.987966, 7.978406], [4.297993, 3.987926, 15.956959], [5.523835, 5.52399, 1.994638], [5.523835, 5.52395, 9.973191], [5.523835, 5.52391, 17.951744], [2.762197, 2.76199, 1.994638], [2.762197, 2.76195, 9.973191], [2.762197, 2.76191, 17.951744], [1.508299, 1.253682, 3.989176], [1.508299, 1.253642, 11.967729], [1.508299, 1.253602, 19.946282], [4.297993, 1.535973, 3.989424], [4.297993, 1.535933, 11.967977], [4.297993, 1.535893, 19.94653], [1.226007, 3.987986, 3.989129], [1.226007, 3.987946, 11.967682], [1.226007, 3.987906, 19.946235], [4.015701, 4.270278, 3.989376], [4.015701, 4.270238, 11.967929], [4.015701, 4.270198, 19.946482], [5.524165, 5.52397, 5.983914], [5.524165, 5.52393, 13.962467], [2.761803, 2.76197, 5.983914], [2.761803, 2.76193, 13.962467], [2.761803, 2.76189, 21.94102], [0.0, 0.0, 0.0], [5.524, 5.52396, 7.978553], [5.524, 5.52392, 15.957106], [2.762, 2.76196, 7.978553], [2.762, 2.76192, 15.957106], [5.524, 5.52398, 3.989276], [5.524, 5.52394, 11.967829], [5.524, 5.5239, 19.946382], [2.762, 2.76198, 3.989276], [2.762, 2.76194, 11.967829], [2.762, 2.7619, 19.946382], [2.761964, 5.52399, 1.994638], [2.761964, 5.52395, 9.973191], [2.761964, 5.52391, 17.951744], [5.52395, 2.76199, 1.994638], [5.52395, 2.76195, 9.973191], [5.52395, 2.76191, 17.951744], [2.762036, 5.52397, 5.983914], [2.762036, 5.52393, 13.962467], [5.52405, 2.76197, 5.983914], [5.52405, 2.76193, 13.962467], [5.52405, 2.76189, 21.94102], [1.431778, 1.333992, 23.627726], [1.438606, 1.389202, 31.289322], [1.445434, 1.444412, 38.950918], [4.206156, 1.4442, 24.020591], [4.212984, 1.49941, 31.682187], [4.219812, 1.55462, 39.343783], [4.204449, 1.430508, 0.164171], [1.321258, 4.107184, 23.692249], [1.328086, 4.162394, 31.353845], [1.334914, 4.217604, 39.015441], [4.095636, 4.217392, 24.085114], [4.102464, 4.272602, 31.74671], [4.109292, 4.327812, 39.408306], [4.093929, 4.2037, 0.228694], [0.291131, 5.619451, 25.743945], [0.297959, 0.150661, 33.405541], [0.304787, 0.205871, 41.067137], [2.485277, 2.746634, 25.667856], [2.492105, 2.801844, 33.329452], [2.498933, 2.857054, 40.991048], [1.095139, 1.590279, 27.901207], [1.101967, 1.645489, 35.562803], [1.108795, 1.700699, 43.224399], [3.984998, 1.131934, 27.51511], [3.991826, 1.187144, 35.176706], [3.998654, 1.242354, 42.838302], [1.549244, 4.474661, 27.859326], [1.556072, 4.529871, 35.520922], [1.5629, 4.585081, 43.182518], [4.439103, 4.016315, 27.473229], [4.445931, 4.071525, 35.134825], [4.452759, 4.126735, 42.796421], [5.236283, 5.455934, 21.968895], [5.243111, 5.511144, 29.630491], [5.249939, 5.566354, 37.292087], [5.256767, 5.621564, 44.953683], [3.048965, 2.859961, 29.70658], [3.055793, 2.915171, 37.368176], [3.062621, 2.970381, 45.029772], [5.525707, 5.537692, 23.85642], [5.532535, 5.592902, 31.518016], [5.539363, 5.648112, 39.179612], [2.763707, 2.775692, 23.85642], [2.770535, 2.830902, 31.518016], [2.777363, 2.886112, 39.179612], [2.762, 2.762, -0.0], [5.529121, 5.565297, 27.687218], [5.535949, 5.620507, 35.348814], [5.542777, 5.675717, 43.01041], [2.767121, 2.803297, 27.687218], [2.773949, 2.858507, 35.348814], [2.780777, 2.913717, 43.01041], [2.759345, 5.529014, 25.724317], [2.766173, 5.584224, 33.385913], [2.773001, 5.639434, 41.047509], [5.533775, 2.73841, 25.71956], [0.016603, 2.79362, 33.381156], [0.023431, 2.84883, 41.042752], [2.768069, 5.546371, 21.988523], [2.774897, 5.601581, 29.650119], [2.781725, 5.656791, 37.311715], [2.788553, 0.188001, 44.973311], [5.524467, 2.868185, 29.654877], [5.531295, 2.923395, 37.316473], [5.538123, 2.978605, 44.978069]]}, "structure_after_relaxing_A": {"symbols": ["O", "O", "O", "O", "O", "O", "O", "O", "O", "O", "O", "O", "O", "O", "O", "O", "O", "O", "O", "O", "O", "O", "O", "O", "O", "O", "O", "O", "O", "O", "O", "O", "O", "Ta", "Ta", "Ta", "Ta", "Ta", "Ta", "Ta", "Ta", "Ta", "Ta", "Ta", "K", "K", "K", "Na", "Na", "Na", "K", "K", "Na", "Na", "Na", "O", "O", "O", "O", "O", "O", "O", "O", "O", "O", "O", "O", "O", "O", "O", "O", "O", "O", "O", "O", "O", "O", "O", "O", "O", "O", "O", "O", "O", "O", "O", "O", "O", "O", "O", "O", "O", "O", "O", "Al", "Al", "Al", "Al", "Al", "Al", "Al", "Al", "Al", "Al", "Sc", "Sc", "Sc", "La", "La", "La", "La", "La", "La", "La", "La", "La", "La", "La", "La", "La"], "cell": [[5.524, 0.0, 0.0], [0.0, 5.524, 0.0], [0.022191, 0.179322, 46.841208]], "positions": [[1.456075, 1.346987, -0.161654], [1.226007, 1.535953, 7.9787], [1.231691, 1.530732, 15.955708], [4.015701, 1.253662, 7.978453], [4.028754, 1.273335, 15.987854], [1.370915, 4.093782, -0.190439], [1.508299, 4.270257, 7.978653], [1.499189, 4.26646, 15.92774], [4.297993, 3.987966, 7.978406], [4.283044, 4.002372, 15.983945], [5.620895, 5.456747, 2.026268], [5.523835, 5.52395, 9.973191], [5.580247, 5.479349, 17.964854], [2.645565, 2.78356, 1.983427], [2.762197, 2.76195, 9.973191], [2.670074, 2.789767, 17.966798], [1.496062, 1.240248, 4.014357], [1.508299, 1.253642, 11.967729], [1.650576, 1.159393, 20.094881], [4.284538, 1.512881, 3.922676], [4.297993, 1.535933, 11.967977], [4.411418, 1.65376, 19.806337], [1.209532, 3.980396, 4.068357], [1.226007, 3.987946, 11.967682], [1.205669, 3.973446, 20.080332], [4.020884, 4.258292, 3.961507], [4.015701, 4.270238, 11.967929], [3.906828, 4.423454, 19.97793], [5.49545, 5.543816, 5.99725], [5.524165, 5.52393, 13.962467], [2.793718, 2.750796, 5.988725], [2.761803, 2.76193, 13.962467], [2.950087, 2.752269, 21.910265], [-0.012397, 0.009409, 0.131646], [5.524, 5.52396, 7.978553], [5.529285, 5.528831, 15.960551], [2.762, 2.76196, 7.978553], [2.758787, 2.770655, 15.956147], [5.519798, 5.524865, 4.053949], [5.524, 5.52394, 11.967829], [5.528428, 5.542182, 19.979384], [2.739302, 2.766472, 3.913877], [2.762, 2.76194, 11.967829], [2.800091, 2.770139, 19.969958], [2.772213, 5.541813, 1.981936], [2.761964, 5.52395, 9.973191], [2.766322, 5.544637, 17.93114], [5.5044, 2.795811, 2.07292], [5.52395, 2.76195, 9.973191], [5.571497, 2.803737, 17.89729], [2.758956, 5.517663, 5.983669], [2.762036, 5.52393, 13.962467], [5.500281, 2.755591, 5.997223], [5.52405, 2.76193, 13.962467], [5.520799, 2.748485, 22.149071], [1.440348, 1.338787, 23.709474], [1.438606, 1.389202, 31.289322], [1.452989, 1.439267, 38.973193], [4.132685, 1.377231, 23.976956], [4.212984, 1.49941, 31.682187], [4.229094, 1.564541, 39.347921], [4.227046, 1.475877, 0.101398], [1.388501, 4.170435, 23.6747], [1.328086, 4.162394, 31.353845], [1.329261, 4.213235, 39.01411], [4.109043, 4.208257, 23.962248], [4.102464, 4.272602, 31.74671], [4.102354, 4.338918, 39.397328], [4.094203, 4.181661, 0.029999], [0.243309, 5.57946, 25.727151], [0.297959, 0.150661, 33.405541], [0.289973, 0.174813, 41.0616], [2.52476, 2.809905, 25.642907], [2.492105, 2.801844, 33.329452], [2.51567, 2.884264, 40.992363], [1.081388, 1.594479, 27.843849], [1.101967, 1.645489, 35.562803], [1.087049, 1.731765, 43.165481], [3.962634, 1.105626, 27.516535], [3.991826, 1.187144, 35.176706], [3.986554, 1.227002, 42.829008], [1.56074, 4.483503, 27.855569], [1.556072, 4.529871, 35.520922], [1.59534, 4.618387, 43.178774], [4.462787, 3.984294, 27.469593], [4.445931, 4.071525, 35.134825], [4.481973, 4.113167, 42.853122], [5.36311, 5.601283, 21.910351], [5.248789, 5.515599, 29.624114], [5.249939, 5.566354, 37.292087], [5.331619, 5.693442, 44.908063], [3.043387, 2.853509, 29.698427], [3.055793, 2.915171, 37.368176], [3.011194, 2.883652, 45.037691], [5.54884, 5.540963, 23.848884], [5.532535, 5.592902, 31.518016], [5.535923, 5.647159, 39.172976], [2.745446, 2.762139, 23.807817], [2.770535, 2.830902, 31.518016], [2.781564, 2.893233, 39.178719], [2.784197, 2.771818, 0.10319], [5.522088, 5.556587, 27.670387], [5.535949, 5.620507, 35.348814], [5.555853, 5.684595, 42.969211], [2.769636, 2.797972, 27.666924], [2.773949, 2.858507, 35.348814], [2.782805, 2.917828, 43.019396], [2.750619, 5.508008, 25.731942], [2.766173, 5.584224, 33.385913], [2.76908, 5.647855, 41.033121], [5.530989, 2.740763, 25.626741], [0.016603, 2.79362, 33.381156], [0.029514, 2.861337, 41.03878], [2.781651, 5.511994, 22.181681], [2.776132, 5.601171, 29.646079], [2.781725, 5.656791, 37.311715], [2.797792, 0.20556, 44.964706], [5.527601, 2.867048, 29.62459], [5.531295, 2.923395, 37.316473], [5.530448, 2.969051, 44.980966]]}}, "run_times": ["r²SCAN relaxation of a strained layer in the DFT code, 4 runs (20 atoms): 28 to 68 s each on 16 vCPUs (AMD EPYC, Intel Xeon).", "r²SCAN bands and permittivity of a strained layer in the DFT code, 2 runs (20 atoms): 89 to 205 s each on 16 vCPUs (AMD EPYC, Intel Xeon).", "r²SCAN, HSE06, dielectric-dependent hybrid and spin–orbit levels of a strained layer in the DFT code, 2 runs (20 atoms): 134 to 240 s each on 16 vCPUs (Intel Xeon).", "r²SCAN relaxation of the superlattice (120 atoms): 155 s on 16 vCPUs (AMD EPYC)."]}